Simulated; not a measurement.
{"what": "Modifying a surface, as before an etch: added HF, on a rearranged form of hydroxylated α-Al₂O₃(1-102), with terminal OH and bridging OH", "coverage": "2 HF molecules in the cell, which is 1.6 per nm², or 2/5 for each (1×1) cell of the unreconstructed face", "series": "The coverage changes, through 1, 2, 4, 6 and 8 in the cell.", "method": "Plane-wave PAW DFT in our DFT code, with a smooth cutoff centred on 570 eV, a Γ-centred 2×2 mesh, a dipole correction, and Gaussian smearing of 0.02 eV, extrapolated to zero. Slabs and gases were relaxed in r²SCAN+rVV10. RPBE, rev-vdW-DF2 and HSE06 are single points on the r²SCAN+rVV10 structures and lattice, and of those only rev-vdW-DF2 has dispersion. The cell keeps the untreated lattice, so a modified layer can be strained. Energies have no zero-point, thermal or spin–orbit terms, and none is a barrier. Each slab's energy had a search for lower electronic states, spin-polarised ones included (a lighter one in HSE06). Each gas is the lowest of a few shapes, in each functional's own lowest spin, which needn't be the measured ground state.", "starting_surface": "Al₆₀H₂₀O₁₀₀, over 121.7 Å². The slab was cut from the bulk crystal, with 3 layers of five planes, of which the lowest is held. Water was split on it, at places that were sought with the learned potential PET-MAD and ranked in r²SCAN+rVV10. Its back has the same ending, which is held too. All that, and any count in its name, describes the surface as it was first made. A further search with nothing added, on learned potentials and then in DFT, found a rearranged form, which is the start here. Its energy against the first, in eV a cell, is -0.35 in r²SCAN+rVV10, +0.01 in RPBE and -0.27 in rev-vdW-DF2. Back bonds broken: none. New ones: none. It has 4 fewer OH and 2 more H₂O. A real surface needn't have this form.", "search": "Basin hopping with short anneals, on the learned potentials PET-MAD-XS and PET-MAD-S (1.6), which have no spin, tried 4,111 structures, with the added atoms on the surface, in its bonds and beneath it. The lowest from a search that began on the surface as it was first made was a start and a candidate too. The lowest structures at a lower coverage (repeated at other sites) and with other added elements were also tried here, first on a learned potential. The surface's own atoms could move, but none was added or lost. A structure didn't count if a molecule had come off (but for a hydride that hydrogen bonds hold), if two like added atoms had bonded, if one lay among the held atoms, or if it stood over 6 Å above the starting top. DFT calculated 17 of them and relaxed 12, with PET-MAD-S choosing the optimiser's steps. The lowest in this cell needn't be the real surface's form, nor one that it can reach.", "known_errors": "This surface's values haven't been checked against measurements. On elemental metals, r²SCAN+rVV10 overbound 14 measured adatoms by a mean 12% of their bonds (0.41 eV), and RPBE erred by 5%. Against nine measured enthalpies of reactions among main-group gases, the bare electronic energies were off by a mean 2% (0.16 eV) in r²SCAN+rVV10, 8% in RPBE, 5% in rev-vdW-DF2 and 2% in HSE06. Against four of tungsten's fluorides, which also lack spin–orbit coupling, r²SCAN+rVV10 overbound by a mean 7% (0.9 eV). Removal energies haven't been checked against measurements, and aren't etch rates. They can jump by several eV between coverages, with how well the hole heals. Of about 1,600 whose remaining atoms another calculation also reached, a fifth were over 10% lower with the rest in its lowest known form. RPBE's removal energies can be far below the others'. In one test each on Si, TiN and HfO₂, relaxing the slabs in RPBE at its own volume raised them by 1, 5 and 19% (up to 0.65 eV), which closed under a fifth of that difference. A second search, twice as hard and from another seed, ended over 0.05 eV a cell above or below the first in 3 of 78 plain overlayers, and in 33 of 76 rebuilt layers. Those 33 differed by a median 3% of the mean reaction energy (0.04 eV), and four by over 10%. On the same structures and one k-point, VASP differed from our DFT code by a mean 0.7% in both 173 reaction energies (0.01 eV) and 100 removal energies (0.03 eV).", "lowest_structure_in_r²SCAN+rVV10": "The added atoms lie on the surface, and break none of its back bonds. Still whole: 0 of the 2 HF.", "reaction_energies_eV (negative is downhill)": [{"reaction": "HF(g) → HF(surface, split or whole)", "mean_from_the_starting_surface": {"r²SCAN+rVV10": -2.43, "RPBE": -1.81, "rev-vdW-DF2": -2.19, "HSE06": -2.16}, "methods_on_its_sign": "they agree", "mean_from_1_to_2_in_the_cell": {"r²SCAN+rVV10": -2.43, "RPBE": -1.81, "rev-vdW-DF2": -2.21, "HSE06": -2.13}}], "taking_off_an_atom": {"about": "The energy to take one atom of the surface into the gas, alone or with ligands from within 5 Å. PET-MAD-S ranked up to 12 unlike atoms that have enough within that reach, mostly with only their own and the nearest others, and DFT relaxed what the easiest of those left behind. That had no further search, so each value is an upper bound on its reaction's energy in this cell. A lone atom was taken from a modified site. Bonds and moves are net changes, since a like atom can drop into the hole. Only these products were tried.", "from_this_surface": [{"leaves_as": "H₂O(g)", "its_unpaired_electrons_in_r²SCAN+rVV10": 0, "energy_eV": {"r²SCAN+rVV10": 1.86, "RPBE": 1.2, "rev-vdW-DF2": 1.71, "HSE06": 1.56}, "methods_on_the_sign": "they agree", "bonds_cut": {"O–H": 1, "Al–O": 1}, "its_ligands": "It had 1 of its 2 ligands, and took 1 from other atoms.", "atoms_tried": 12, "largest_move_of_the_rest_Å": 0.34}]}, "the_modified_layer": {"about": "All in r²SCAN+rVV10, as means over each group. For the surface's own atoms, two numbers are the values before and after the modification. Bonds are judged by distance. A back bond joins two of the starting surface's atoms, other than H and terminal groups, and counts as broken once it's 25% longer or another atom has gone into it. ICOHP (more negative for a stronger covalent bond, and not a bond energy) and the bond order ICOBI come from our DFT code's own, still provisional projection, and compare only between bonds of the same elements. Bader's charges are left out where their basins are in doubt. Löwdin's depend on the projection, and show only trends.", "added_atoms": [{"atoms": "2 F, bonded to 1 Al", "height_over_those_Å": 1.56, "Bader_charge_e": -0.88, "Löwdin_charge_e": -0.55, "F–Al": {"length_Å": 1.752, "ICOHP_eV": -6.55, "ICOBI": 0.47}}, {"atoms": "2 H, bonded to 1 O", "height_over_those_Å": 0.16, "Bader_charge_e": 0.66, "Löwdin_charge_e": 0.42, "H–O": {"length_Å": 0.993, "ICOHP_eV": -8.92, "ICOBI": 0.7}}], "lowest_and_highest_added_atom_over_the_starting_top_Å": [-0.82, -0.52], "mean_distance_to_the_nearest_like_added_atom_Å": {"H": 5.07, "F": 4.76}, "the_surface's_atoms": [{"atoms": "2 Al, bonded to 1 F of the added atoms", "rise_Å": 0.05, "Bader_charge_e": [2.59, 2.61], "change_of_Löwdin_charge_e": 0.0, "back_bonds_an_atom": {"before": 5.0, "kept": 5.0}, "kept_back_bonds": {"to": "O", "length_Å": [1.917, 1.934], "ICOHP_eV": [-4.64, -4.44], "ICOBI": [0.42, 0.382]}}, {"atoms": "2 O, bonded to 1 H of the added atoms", "rise_Å": 0.06, "Bader_charge_e": [-1.41, -1.36], "change_of_Löwdin_charge_e": 0.15}], "broken_back_bonds_in_the_cell": 0}, "levels_eV": {"about": "The edges are the highest filled and lowest empty levels on the mesh, from the vacuum over the top face. The whole slab's are often states of its untreated back, so the upper half's take only levels with a third or more of their weight above about the starting slab's middle, and can jump by 1 eV or more as a level crosses that share. They are a thin slab's, which may be surface states, and aren't the bulk's ionisation energy or electron affinity.", "edges": {"r²SCAN+rVV10": {"before": {"whole_slab": [-6.41, -1.4], "upper_half": [-6.41, -1.4]}, "after": {"whole_slab": [-6.59, -1.35], "upper_half": [-6.59, -1.24]}}, "HSE06": {"before": {"whole_slab": [-7.22, -1.23], "upper_half": [-7.22, -1.23]}, "after": {"whole_slab": [-7.42, -1.21], "upper_half": [-7.42, -1.11]}}}, "rise_of_the_vacuum_level_over_the_held_atoms'_potential": {"r²SCAN+rVV10": 0.03, "RPBE": 0.04, "rev-vdW-DF2": 0.01, "HSE06": 0.05}}, "other_structures": {"others_that_r²SCAN+rVV10_relaxed_to_within_0.01_to_0.2_eV_a_cell": 3, "some_with_other_sites_or_bonds (which needn't be the next lowest)": [{"r²SCAN+rVV10_energy_above_this_one_eV_a_cell": 0.35, "added_atoms": "2 H bonded to 1 O; 1 F bonded to 1 Al; 1 F bonded to 3 Al. Broken bonds of the surface's own: 2."}]}, "structure": {"about": "Relaxed in r²SCAN+rVV10, in Cartesian Å, and without its 125 deepest atoms.", "cell": [[10.798, 0.0, 0.0], [0.674, 11.272, 0.0], [0.0, 0.0, 33.0]], "added": ["H 8.74 8.73 14.76", "H 2.94 7.91 14.75", "F 10.00 0.26 14.46", "F 4.05 9.24 14.46"], "others": ["H 1.70 4.31 15.28", "H 8.25 6.56 15.27", "H 5.62 2.11 15.22", "H 2.14 6.49 14.76", "H 9.57 10.13 14.75", "O 8.69 9.72 14.60", "O 2.07 7.48 14.60", "O 1.72 4.92 14.54", "O 8.31 7.17 14.54", "O 5.75 2.71 14.49", "H 6.83 8.15 13.89", "H 2.69 10.43 13.89", "H 8.65 1.41 13.88", "H 11.04 5.88 13.88", "H 4.57 3.64 13.86", "O 2.39 11.08 13.22", "O 8.33 2.06 13.22", "O 6.55 8.80 13.21", "O 10.75 6.52 13.20", "O 4.18 4.29 13.19", "O 8.81 4.68 13.12", "O 2.21 2.43 13.12", "O 6.36 0.22 13.12", "O 4.62 6.93 13.10", "O 11.21 9.22 13.10", "Al 6.43 2.05 12.97", "Al 2.30 4.29 12.94", "Al 8.88 6.54 12.93", "Al 11.30 11.05 12.90", "Al 4.70 8.79 12.90", "Al 8.03 10.04 12.86", "Al 1.41 7.77 12.85", "Al 9.74 3.26 12.65", "Al 3.14 1.01 12.64", "Al 5.55 5.51 12.64", "O 10.55 1.58 12.18", "O 4.61 10.60 12.18", "O 8.79 8.30 12.17", "O 2.18 6.04 12.16", "O 6.37 3.83 12.16", "O 0.51 4.06 12.15", "O 7.12 6.31 12.14", "O 9.54 10.84 12.13", "O 2.94 8.57 12.13", "O 4.68 1.81 12.11", "Al 10.31 9.13 11.45", "Al 5.49 0.13 11.44", "Al 1.27 2.40 11.43", "Al 3.67 6.90 11.43", "Al 7.88 4.65 11.42", "Al 7.02 8.03 11.38", "Al 0.40 5.77 11.38", "Al 2.80 10.24 11.35", "Al 8.73 1.22 11.34", "Al 4.56 3.48 11.34"]}, "run_times": ["r²SCAN+rVV10 relaxation of the starting surface in our DFT code, with other functionals' single points, 2 runs (180 atoms): 586 to 1,087 s each on 16 vCPUs (AMD EPYC, AMD EPYC 9755).", "r²SCAN+rVV10 relaxations of a gas in our DFT code, with other functionals' single points, 2 runs (2 to 3 atoms): 800 to 1,851 s each on 8 vCPUs (AMD EPYC).", "r²SCAN+rVV10 relaxations with the treatment undone, in our DFT code (180 atoms): 217 s on 16 vCPUs (AMD EPYC 9755).", "HSE06 single points in our DFT code, from r²SCAN+rVV10's states, 2 runs (180 to 184 atoms): 42 to 76 s each on one H100.", "basin hopping on the learned potentials PET-MAD-XS and PET-MAD-S (1.6), 2 runs (184 atoms): 3,554 to 3,608 s each on 16 vCPUs (AMD EPYC).", "r²SCAN+rVV10 relaxations of a coverage's candidates in our DFT code, with other functionals' single points (184 atoms): 3,453 s on 16 vCPUs (AMD EPYC 9755).", "relaxations with a learned potential, and not DFT (184 atoms): 2 s on one shared H100.", "r²SCAN+rVV10 relaxations of the surfaces that products leave behind, in our DFT code, with other functionals' single points (181 atoms): 1,316 s on 16 vCPUs (AMD EPYC 9755)."]}